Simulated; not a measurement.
{"formula": "FeRh", "space_group": "Pm-3m", "property": "thermal expansion", "method": {"name": "the quasi-harmonic approximation to first order (Grüneisen's relation), by finite displacements in r²SCAN", "program": "The DFT code for the forces and stresses, with our own scripts for the phonons and their sums", "known_error": "In our test of r²SCAN on 24 metals, mostly elements, the mean coefficient near 300 K was typically 10% from the measured one, and nine in ten were within 27%."}, "notes": ["The phonons are frozen waves at 12 special wavevectors, in supercells of up to 12 atoms, with the crystal pulled and pushed by up to 0.8%.", "The modes and the stiffness are kept as at 0 K, so above 300 K a real crystal's coefficient usually rises further than these do.", "The full quasi-harmonic approximation, which lets the crystal soften as it swells, is no surer than the first order. Here the full approximation takes each frequency as a straight line in the strain. In our test on seven cubic crystals, a fifth to a third of its rise over the first-order value came from that simplification.", "The listed modes are at the volume of 0 K, and their Grüneisen parameters are for pressure from all sides. A single mode's is less sure than a group's, above all at a low frequency.", "Left out are defects, melting and other changes of phase, and any anharmonicity beyond the modes' shift with strain.", "The spins are held in their order of 0 K at every temperature, so the change of volume as that order is lost, as in Invar, is left out too, as is their heat capacity.", "In our test of r²SCAN on magnetic metals, the mean coefficient was 1% too high for Fe, 18% too high for Co, 19% too low for Ni (against values from memory), and 2.4 times the measured one for Cr, which is near its Néel point.", "A mean coefficient is over the directions, and at one temperature unless a range is named. The bulk moduli are Reuss's bound. Those at 0 and 300 K are the static lattice's at those temperatures' volumes, so they have only the softening that comes from swelling. The modes are grouped by frequency, and their Grüneisen parameters are weighted by heat capacity. Those, the thermal pressures and any compliances are at the volume of 0 K with zero-point motion, and the mean coefficient is the thermal pressure over three times the modulus there.", "Wavevectors q are in the reciprocal axes of the conventional cell.", "The remaining notes are on the crystal's structure and ground state.", "r²SCAN can give a metal moments that are too large, or that the real one lacks, and can choose the wrong order."], "caution": "The crystal's structure or ground state is in some doubt; see the notes after the results.", "values": {"mean_linear_expansion_at_300_K_1e-6_per_K": 8.9, "mean_linear_expansion_by_temperature_1e-6_per_K": {"100 K": 5.5, "200 K": 8.2, "300 K": 8.9, "400 K": 9.2, "500 K": 9.4, "700 K": 9.6, "1000 K": 9.7, "1300 K": 9.8}, "mean_linear_expansion_from_300_to_1000_K_1e-6_per_K": 9.5, "fully_quasi_harmonic_expansion_at_300_K_1e-6_per_K": 9.4, "electrons_part_of_expansion_1e-6_per_K": 0.1, "mean_gruneisen_parameter_at_300_K": 1.93, "mean_frequency_by_third_of_the_modes_cm-1": {"lowest": 119, "middle": 181, "highest": 242}, "gruneisen_parameter_by_third_of_the_modes": {"lowest": 1.7, "middle": 2.0, "highest": 2.1}, "part_of_mean_expansion_by_third_of_the_modes_1e-6_per_K": {"lowest": 2.7, "middle": 3.0, "highest": 3.1}, "thermal_pressure_at_300_K_MPa_per_K": 5.7, "zero_point_swelling_percent_of_volume": 0.38, "volume_at_300_K_Å3_per_atom": 13.52, "density_at_300_K_g_per_cm3": 9.75, "static_bulk_modulus_GPa": 215, "bulk_modulus_at_0_K_GPa": 212, "bulk_modulus_at_300_K_GPa": 207, "heat_capacity_at_constant_pressure_at_300_K_J_per_K_mol_atoms": 24.2, "specific_heat_at_300_K_J_per_g_K": 0.305, "electrons_part_of_heat_capacity_J_per_K_mol_atoms": 0.5, "calculated_wavevectors": [{"at": "q = (1/6, 0, 0)", "percent_of_zone": 3.7, "modes_as_cm-1_and_gruneisen_parameter": [[61, 2.0], [61, 2.0], [97, 1.9], [210, 2.3], [210, 2.3], [227, 2.12]]}, {"at": "X", "percent_of_zone": 1.9, "modes_as_cm-1_and_gruneisen_parameter": [[128, 2.4], [128, 2.4], [192, 2.15], [208, 1.86], [208, 1.86], [274, 1.41]]}, {"at": "q = (1/6, 1/6, 0)", "percent_of_zone": 7.4, "modes_as_cm-1_and_gruneisen_parameter": [[58, 1.5], [83, 2.2], [134, 2.5], [206, 2.35], [221, 1.91], [223, 2.52]]}, {"at": "q = (1/3, 1/6, 0)", "percent_of_zone": 14.8, "modes_as_cm-1_and_gruneisen_parameter": [[103, 1.5], [117, 2.2], [162, 2.2], [202, 2.12], [226, 2.08], [251, 1.81]]}, {"at": "q = (1/2, 1/6, 0)", "percent_of_zone": 7.4, "modes_as_cm-1_and_gruneisen_parameter": [[131, 2.4], [134, 2.1], [158, 1.8], [200, 1.96], [233, 2.22], [265, 1.73]]}, {"at": "q = (1/2, 1/3, 0)", "percent_of_zone": 7.4, "modes_as_cm-1_and_gruneisen_parameter": [[130, 1.2], [131, 1.2], [135, 2.1], [184, 2.13], [257, 2.34], [261, 2.24]]}, {"at": "M", "percent_of_zone": 1.9, "modes_as_cm-1_and_gruneisen_parameter": [[120, 1.1], [120, 1.1], [135, 2.1], [178, 2.29], [265, 2.39], [265, 2.39]]}, {"at": "q = (1/3, 1/6, 1/6)", "percent_of_zone": 14.8, "modes_as_cm-1_and_gruneisen_parameter": [[107, 1.4], [126, 2.0], [152, 1.8], [216, 2.13], [224, 2.19], [247, 1.96]]}, {"at": "q = (1/3, 1/3, 1/6)", "percent_of_zone": 14.8, "modes_as_cm-1_and_gruneisen_parameter": [[121, 1.3], [140, 1.9], [147, 1.6], [207, 2.17], [243, 2.11], [248, 2.37]]}, {"at": "q = (1/2, 1/3, 1/6)", "percent_of_zone": 14.8, "modes_as_cm-1_and_gruneisen_parameter": [[132, 1.4], [135, 1.4], [153, 2.2], [198, 2.03], [249, 2.35], [255, 2.26]]}, {"at": "q = (1/2, 1/3, 1/3)", "percent_of_zone": 7.4, "modes_as_cm-1_and_gruneisen_parameter": [[153, 1.5], [154, 1.5], [179, 2.17], [218, 1.88], [236, 2.32], [243, 2.22]]}, {"at": "q = (1/2, 1/2, 1/3)", "percent_of_zone": 3.7, "modes_as_cm-1_and_gruneisen_parameter": [[170, 1.73], [170, 1.73], [180, 2.15], [212, 1.94], [241, 2.21], [241, 2.21]]}]}, "measured": ["Measured: linear thermal expansion coefficient 9.5 10⁻⁶/K (295 K, measured value quoted from Ibarra and Algarabel).", "Measured: volume 13.41 Å³/atom (diffraction)."], "structure": {"cell": {"a": 2.992}, "sites": [["Fe", "1a", 0, 0, 0], ["Rh", "1b", 0.5, 0.5, 0.5]], "relaxed_in": "r²SCAN", "starting_structure": "a measured one from the Crystallography Open Database"}, "ground_state": {"method": "r²SCAN", "program": "dft", "energy_above_hull_meV_per_atom": 0, "magnetic_order": "ferromagnetic"}, "notes_on_the_results": {"notes": ["As a check, a set that samples the zone more coarsely (6 special wavevectors, in supercells of up to 12 atoms) gives a mean coefficient of 9.0 × 10⁻⁶/K and a mean Grüneisen parameter of 1.94, both at 300 K. Both sets were chosen by the learned potential PET-OMat, which gives 12.8 × 10⁻⁶/K for the mean coefficient at 300 K, on a structure that the potential relaxed and DFT didn't.", "In the coarser set of wavevectors, the Grüneisen parameters of the groups of modes differ by up to 0.02, and their mean frequencies by up to 1%.", "No mode at these wavevectors has a negative Grüneisen parameter.", "In DFT the crystal has no imaginary mode at the wavevectors that were calculated for these numbers, near the volume that zero-point motion gives it. The electrons are smeared by 0.25 eV, which can hide an instability that comes from states near the Fermi level. The crystal is stable throughout the zone in the learned potential PET-OMat, on a structure that the potential relaxed and DFT didn't.", "A separate calculation of its harmonic spectrum, by frozen waves, found no imaginary mode at its own wavevectors.", "The remaining notes are on the crystal's structure and ground state.", "The ground state leaves out spin–orbit coupling, which is strong on Rh, and can change or remove the moments, and with them the order and any gap."]}, "run_times": {"this_property": ["The learned potential PET-OMat, relaxation, and quasi-harmonic phonons in supercells (2-atom unit cell): 25 s on 4 vCPUs (AMD EPYC).", "r²SCAN single point, 38 runs (spin-polarised): from 10 s (2 atoms, 8,788 k-points) to 3.2 min (12 atoms, 200 k-points) on 4 vCPUs, summing to 48 min.", "Together these used 3.2 vCPU-hours."]}}